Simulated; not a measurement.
{"formula": "RbKTlCl3", "space_group": "P2_1/m", "property": "relaxed structure and formation energy", "method": {"name": "r²SCAN+rVV10", "program": "our DFT code"}, "notes": ["A learned potential took the relaxation's first steps, and DFT finished it. No distortion of lower symmetry was looked for, except any that an order of spins or orbitals brings, so the crystal may be unstable against one.", "The values with spin–orbit coupling rest on a further run, with no atom moved. All the others leave it out. In our tests on six compounds, our DFT code and VASP differed by 0.01 eV per atom on average in the coupling's effect on the formation energy.", "The hull is built from a list of measured and predicted phases of these elements, in the same method. Most of those were relaxed by a learned potential and then loosely by DFT, which in a few left the potential's cell as it was.", "Without spin–orbit coupling, which lowers free atoms of Tl, Pb, Bi and Po, the cohesive energy is too high.", "A label such as Cl1 counts that element's sites, in the structure's order.", "The formation energy is relative to bcc Rb, bcc K, hcp Tl and Cl₂ molecules.", "Our list of phases has no other structure of this formula, so none was compared.", "Without spin–orbit coupling, the gap in r²SCAN+rVV10 of a halide of Tl or Pb is typically about 10% too narrow.", "With spin–orbit coupling a gap in r²SCAN+rVV10 is usually too narrow, so it needn't be nearer the real one than the gap without."], "structure": {"cell": {"a": 7.895, "b": 4.274, "c": 11.753, "beta": 103.27}, "sites": [["Rb", "2e", 0.1553, 0.25, 0.2004], ["K", "2e", 0.7327, 0.25, 0.4488], ["Tl", "2e", 0.3661, 0.25, 0.8661], ["Cl", "2e", 0.0555, 0.25, 0.6626], ["Cl", "2e", 0.5499, 0.25, 0.6553], ["Cl", "2e", 0.7859, 0.25, 0.0036]], "relaxed_in": "r²SCAN+rVV10", "before_relaxation": {"source": "a calculated one from the Alexandria database", "space_group": "P2_1/m", "cell": {"a": 8.008, "b": 4.46, "c": 12.038, "beta": 102.7}, "sites": [["Rb", "2e", 0.1534, 0.25, 0.1993], ["K", "2e", 0.7315, 0.25, 0.4492], ["Tl", "2e", 0.361, 0.25, 0.8631], ["Cl", "2e", 0.0533, 0.25, 0.6611], ["Cl", "2e", 0.5488, 0.25, 0.6566], ["Cl", "2e", 0.7759, 0.25, 0.0027]]}}, "values": {"formation_energy_eV_per_atom": -1.886, "energy_above_hull_meV_per_atom": 43, "cohesive_energy_eV_per_atom": 3.23, "band_gap_eV": 3.39, "gap_is_direct": false, "least_direct_gap_eV": 3.53, "density_g_per_cm3": 3.75, "volume_Å3_per_atom": 32.17, "magnetic_order": "none", "formation_energy_with_spin_orbit_eV_per_atom": -1.858, "band_gap_with_spin_orbit_eV": 3.24, "least_direct_gap_with_spin_orbit_eV": 3.37, "dimensions_of_bonding": 3, "is_polar": false, "nearest_neighbours_Å": {"Tl–Cl": 3.01, "K–Cl": 3.1, "Rb–Cl": 3.28}, "neighbours": {"Rb": "7 Cl (1 at 3.28, 4 at 3.32 and 2 at 3.34 Å)", "K": "6 Cl at 3.10 to 3.17 Å [KCl₆ trigonal prism]", "Tl": "5 Cl at 3.01 to 3.34 Å", "Cl1": "1 Tl at 3.01 Å, 3 K (1 at 3.14 and 2 at 3.17 Å) and 2 Rb at 3.34 Å", "Cl2": "3 K (1 at 3.10 and 2 at 3.13 Å), 1 Tl at 3.15 Å and 2 Rb at 3.32 Å", "Cl3": "3 Tl (2 at 3.03 and 1 at 3.34 Å) and 3 Rb (1 at 3.28 and 2 at 3.32 Å)"}, "shortest_distances_of_other_pairs_Å": {"Tl–Tl": 3.99}, "lowest_mixture_of_other_formulas": [{"formula": "KCl", "space_group": "Fm-3m", "share_of_atoms": 0.333, "formation_energy_eV_per_atom": -2.288, "structure_is_from": "the Materials Project"}, {"formula": "RbCl", "space_group": "Pm-3m", "share_of_atoms": 0.333, "formation_energy_eV_per_atom": -2.282, "structure_is_from": "the Materials Project"}, {"formula": "TlCl", "space_group": "Pm-3m", "share_of_atoms": 0.333, "formation_energy_eV_per_atom": -1.214, "structure_is_from": "the Materials Project"}], "energy_above_that_mixture_meV_per_atom": 43}, "notes_on_the_results": {"notes": ["Through its 5 Cl, Tl shares edges with 2 Tl, and corners with 2 Tl (Tl–Cl–Tl 90°). That count leaves out Rb and K.", "The RbCl in the mixture lies 5 meV per atom below its usual form, which is in space group Fm-3m (COD 9009736).", "No moments survive from a start with parallel spins.", "The band gap is indirect, from the zone-boundary point k = (0.5, 0, −0.5) to a point near k = (0.5, 0.46, −0.45). The least direct gap lies at a point near k = (0.2, 0.44, −0.45). Here k is in the reciprocal axes of the conventional cell."], "on_the_method": {"known_error": "On compounds with a large volume per atom in our tests, it missed measured formation enthalpies by 0.06 eV per atom and volumes by 1.7% on average. Its competing phases and elements may have used any of our builds. Put on one zero, their energies agreed within 0.13 meV per atom in nine of ten, but about one magnetic run in fifty ended in another state."}}, "run_times": {"relaxation_and_ground_state": ["The learned potential PET-MAD, first guess at the structure, which DFT may not use (12 atoms): 12 s on 4 vCPUs (Intel Xeon).", "Our DFT code, r²SCAN+rVV10 single point, 2 runs (12 atoms): 15 s (18 k-points) and 23 s (24 k-points, spin-polarised) on 4 vCPUs (Intel Xeon).", "Our DFT code, r²SCAN+rVV10 relaxation, 2 runs (12 atoms): 8 s (100 k-points, 2 steps) and 13 s (24 k-points, 8 steps) on 16 vCPUs (Intel Xeon).", "Our DFT code, r²SCAN+rVV10 single point with band energies, 3 runs (12 atoms, 24 k-points): from 5 s (bands at 70 k-points) to 18 s (bands at 49 k-points) on 16 vCPUs, summing to 32 s.", "Our DFT code, r²SCAN+rVV10+SOC single point with band energies, 2 runs (12 atoms, 18 k-points): 9 s (bands at 14 k-points) and 21 s (with a search for the band edges over many further k-points) on 16 vCPUs (Intel Xeon).", "Together these used 25 vCPU-minutes."]}}